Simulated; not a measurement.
{"formula": "Zn(HSeO3)2·2H2O", "space_group": "P2_1/c", "property": "Seebeck coefficient against doping and temperature", "of": {"carriers": "holes"}, "method": {"name": "Boltzmann equation at a constant relaxation time, on r²SCAN's bands with spin–orbit coupling and without rVV10", "program": "The DFT code and BoltzTraP2 26.3.1", "known_error": "In our only tests with gaps over 1 eV in r²SCAN, on three oxides and TiCoSb, whose gaps reach 2.2 eV, it fell short of all 14 measured coefficients, typically by a third."}, "notes": ["BoltzTraP2 interpolated the bands from 151 k-points that symmetry leaves distinct, and misses further points near the edges by about 2 meV.", "Each mass is that of one parabolic band with as many holes and the same conductivity or Seebeck coefficient.", "The values without an axis are for grains of all orientations side by side. In so low a symmetry the axes are the conductivity's principal ones, which are found anew at each doping and temperature.", "While one sign of carrier conducts, the coefficient depends on how the relaxation time changes with energy, and not on its length. The second set of values has scattering in proportion to the density of states, which in doped crystals missed measurements by more, nearly always falling short, and sometimes had the wrong sign.", "Doping only moves the Fermi level in the static crystal's bands, which is crude at 10²¹ per cm³. Phonon drag and polarons are left out, and whether the crystal can be so doped or so heated isn't calculated.", "The remaining notes are on the crystal's structure and ground state.", "The gap in r²SCAN+rVV10 is typically 20 to 30% too narrow, by our tests."], "caution": "Some of these results are doubtful; see the notes after them.", "structure": {"cell": {"a": 7.065, "b": 6.8, "c": 8.376, "beta": 120.75}, "sites": [["Zn", "2a", 0, 0, 0], ["H", "4e", 0.1121, 0.2152, 0.3725], ["H", "4e", 0.2028, 0.1602, 0.5825], ["H", "4e", 0.495, 0.5279, 0.2634], ["Se", "4e", 0.3344, 0.7354, 0.3899], ["O", "4e", 0.0811, 0.679, 0.3454], ["O", "4e", 0.1963, 0.2332, 0.0016], ["O", "4e", 0.2891, 0.5682, 0.7534], ["O", "4e", 0.3455, 0.5441, 0.2455]], "relaxed_in": "r²SCAN+rVV10", "starting_structure": "a measured one from the Crystallography Open Database"}, "values": {"net_doping_per_cm3": [1e+18, 1e+19, 1e+20, 1e+21], "seebeck_coefficient_microvolt_per_K": {"300 K": [798, 599, 401, 201], "600 K": [834, 635, 437, 236], "900 K": [864, 666, 468, 269]}, "seebeck_coefficient_with_scattering_by_density_of_states_microvolt_per_K": {"300 K": [788, 590, 392, 204], "600 K": [868, 669, 471, 275], "900 K": [902, 704, 505, 307]}, "seebeck_coefficient_by_axis_microvolt_per_K": {"best conducting": {"300 K": [784, 586, 387, 188], "600 K": [818, 619, 421, 219], "900 K": [841, 642, 444, 244]}, "second": {"300 K": [805, 607, 408, 206], "600 K": [848, 650, 452, 248], "900 K": [889, 691, 493, 295]}, "third": {"300 K": [821, 623, 424, 223], "600 K": [846, 648, 450, 253], "900 K": [874, 676, 477, 278]}}, "conductivity_over_relaxation_time_1e18_per_ohm_m_s": {"300 K": [0.0028, 0.028, 0.28, 2.6], "600 K": [0.002, 0.02, 0.19, 1.9], "900 K": [0.0016, 0.016, 0.16, 1.6]}, "conductivity_over_relaxation_time_by_axis_1e18_per_ohm_m_s": {"best conducting": {"300 K": [0.0044, 0.044, 0.43, 3.9], "600 K": [0.0027, 0.027, 0.27, 2.5], "900 K": [0.0021, 0.021, 0.21, 2.0]}, "second": {"300 K": [0.0021, 0.021, 0.21, 2.0], "600 K": [0.0016, 0.016, 0.16, 1.5], "900 K": [0.0014, 0.014, 0.14, 1.4]}, "third": {"300 K": [0.0019, 0.019, 0.19, 1.9], "600 K": [0.0016, 0.016, 0.16, 1.5], "900 K": [0.0014, 0.014, 0.14, 1.3]}}, "fermi_level_below_the_valence_band_top_eV": {"300 K": [-0.19, -0.13, -0.07, -0.01], "600 K": [-0.42, -0.3, -0.18, -0.06], "900 K": [-0.66, -0.49, -0.31, -0.12]}, "conductivity_mass_in_electron_masses": {"300 K": [10, 10, 10, 11], "600 K": [14, 14, 14, 15], "900 K": [17, 17, 17, 18]}, "seebeck_mass_in_electron_masses": {"300 K": [11, 11, 10, 9.7], "600 K": [7.0, 7.0, 6.9, 6.5], "900 K": [5.9, 5.9, 5.9, 5.7]}, "highest_power_factor_over_relaxation_time_1e10_W_per_m_K2_s": {"300 K": 11, "600 K": 10, "900 K": 11}, "doping_at_that_power_factor_per_cm3": {"300 K": 1e+21, "600 K": 1e+21, "900 K": 1e+21}, "seebeck_coefficient_at_that_power_factor_microvolt_per_K": {"300 K": 201, "600 K": 236, "900 K": 269}, "gap_of_these_bands_eV": 4.71}, "ground_state": {"method": "r²SCAN+rVV10", "program": "dft", "energy_above_hull_meV_per_atom": 0, "magnetic_order": "none"}, "notes_on_the_results": {"notes": ["The holes are so heavy that they may hop rather than move in bands, which the calculation assumes.", "The bands have a gap of 4.71 eV, against a gap of 4.72 eV without spin–orbit coupling.", "Within 0.3 eV of their top, the valence bands have maxima at the zone-boundary point k = (0.5, 0, −0.5) (one valley), at the zone-boundary point k = (0.5, 0, −0.5) (one valley, 0.02 eV lower), at the zone-boundary point k = (0, 0.5, 0.5) (one valley, 0.02 eV lower) and at the zone-boundary point k = (0, 0.5, 0) (one valley, shared by 2 bands, 0.18 eV lower). Here k is in the reciprocal axes of the conventional cell. Valleys with a barrier of under 15 meV between them count as one.", "The highest power factor is sought among the dopings of 10¹⁷ to 10²¹ per cm³ that give the coefficient the carriers' own sign, and leave the Fermi level within 0.5 eV of the gap. At 300, 600 and 900 K it is still rising at one of those limits.", "The remaining notes are on the crystal's structure and ground state.", "Its volume ends 5% smaller than in the measured structure from which it began. The calculation leaves out thermal and zero-point expansion."]}, "run_times": {"this_property": ["r²SCAN single point (34 atoms, 30 k-points): 12 s on 4 vCPUs (AMD EPYC).", "r²SCAN single point (34 atoms, 120 k-points): 13 s on 16 vCPUs (AMD EPYC).", "r²SCAN single point with band energies, 3 runs (34 atoms, 30 k-points): from 8 s (bands at 10 k-points) to 14 s (bands at 85 k-points) on 16 vCPUs (AMD EPYC), summing to 32 s.", "r²SCAN+SOC single point with band energies, 2 runs (34 atoms, 30 k-points): 56 s (bands at 39 k-points) and 57 s (bands at 152 k-points) on 16 vCPUs.", "BoltzTraP2, band interpolation and Boltzmann transport (34 atoms, 17 bands, 151 irreducible k-points): 4 s on 4 vCPUs (AMD EPYC).", "BoltzTraP2, band interpolation and search for valleys (34 atoms, 17 bands, 151 irreducible k-points): 2 s on 4 vCPUs (AMD EPYC).", "Together these used 43 vCPU-minutes."]}}